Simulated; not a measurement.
{"formula": "C36H28CuN2O2", "space_group": "P-1", "property": "Bader charges", "method": {"name": "r²SCAN+rVV10, with Bader's analysis of the density", "program": "our DFT code", "known_error": "In our tests on over 100 crystals, our DFT code's and VASP's mean charges of an element differed by 0.01 e in the median, and by about 0.3 e at most, in perchlorates, where our DFT code's match a calculation with all the electrons."}, "notes": ["Sites are numbered by element in the order of the structure's list, and are given only where an element's atoms differ by 0.05 e or more.", "A Bader charge is not an oxidation state: in a salt it's usually smaller, and in an alloy it also counts how the atoms share the space.", "Our own script averages the atoms' charges, and gives any maximum of the density on a bond between two like atoms of a non-metal or metalloid to those atoms.", "The remaining notes are on the crystal's structure and ground state.", "r²SCAN binds monovalent Cu in oxides too weakly against divalent Cu and the metal, by about 0.1 eV for each Cu atom in our test against measurement. So it makes Cu₂O unstable against CuO and Cu, though the real one is stable.", "Without a U, the gap in r²SCAN+rVV10 of a compound with moments on an open d shell can be several times too narrow.", "r²SCAN+rVV10 can choose the wrong magnetic order, or give one to a crystal that really has none."], "caution": "The crystal's structure or ground state is in some doubt; see the notes after the results.", "values": {"mean_charges_e": {"N": -1.3, "H": 0.04, "Cu": 1.12, "C": 0.07, "O": -1.19}, "charges_of_unlike_sites_e": {"H1": 0.06, "H2": 0.04, "H3": 0.05, "H4": 0.05, "H5": 0.06, "H6": 0.04, "H7": 0.06, "H8": 0.03, "H9": 0.01, "H10": 0.03, "H11": 0.05, "H12": 0.03, "H13": 0.09, "H14": 0.03, "C1": -0.01, "C2": -0.05, "C3": 0.0, "C4": 0.77, "C5": -0.01, "C6": -0.02, "C7": -0.05, "C8": 0.63, "C9": -0.05, "C10": -0.03, "C11": -0.04, "C12": 0.37, "C13": -0.04, "C14": -0.04, "C15": -0.01, "C16": -0.04, "C17": -0.05, "C18": -0.02}, "mean_basin_volumes_Å3": {"N": 12.8, "H": 6.8, "Cu": 12.5, "C": 10.6, "O": 14.4}}, "structure": {"cell": {"a": 7.208, "b": 9.428, "c": 10.49, "alpha": 103.26, "beta": 96.51, "gamma": 106}, "sites": [["N", "2i", 0.1407, 0.9391, 0.8578], ["H", "2i", 0.0443, 0.6185, 0.5711], ["H", "2i", -0.0216, 0.6571, 0.8744], ["H", "2i", 0.1379, 0.4553, 0.863], ["H", "2i", 0.2491, 0.6656, 0.4096], ["H", "2i", 0.2601, 0.9693, 0.6957], ["H", "2i", 0.2477, 0.3639, 0.3312], ["H", "2i", 0.3248, 0.7699, 0.2181], ["H", "2i", 0.3172, 0.2234, 0.1495], ["H", "2i", 0.3325, 0.4811, 0.1033], ["H", "2i", 0.3784, 0.1008, 0.5902], ["H", "2i", 0.4526, 0.2177, 0.4112], ["H", "2i", 0.4357, 0.3804, 0.8741], ["H", "2i", 0.4756, 0.0242, 0.1405], ["H", "2i", 0.4766, 0.5706, 0.2648], ["Cu", "1a", 0, 0, 0], ["C", "2i", 0.0031, 0.2556, 0.5697], ["C", "2i", 0.0503, 0.3221, 0.4656], ["C", "2i", 0.0717, 0.1087, 0.7269], ["C", "2i", 0.0865, 0.8657, 0.2121], ["C", "2i", 0.121, 0.1731, 0.6181], ["C", "2i", 0.1324, 0.6819, 0.8672], ["C", "2i", 0.1606, 0.7284, 0.371], ["C", "2i", 0.1654, 1.0053, 0.7616], ["C", "2i", 0.2037, 0.7855, 0.2663], ["C", "2i", 0.2116, 0.3112, 0.4104], ["C", "2i", 0.223, 0.5692, 0.8616], ["C", "2i", 0.2378, 0.8277, 0.8613], ["C", "2i", 0.2829, 0.1613, 0.5571], ["C", "2i", 0.3273, 0.2289, 0.4562], ["C", "2i", 0.4214, 0.5994, 0.8528], ["C", "2i", 0.4372, 0.861, 0.8568], ["C", "2i", 0.4731, 0.2522, 0.1465], ["C", "2i", 0.4827, 0.5241, 0.1602], ["O", "2i", 0.1351, 0.9126, 0.1108]], "relaxed_in": "r²SCAN+rVV10", "starting_structure": "a measured one from the Crystallography Open Database"}, "ground_state": {"method": "r²SCAN+rVV10", "program": "our DFT code", "energy_above_hull_meV_per_atom": 179, "magnetic_order": "ferromagnetic", "kind_of_order_is_decided_in_this_method": false}, "notes_on_the_results": {"notes": ["The basins leave out 3% of the cell, where the density is under 0.001 electrons per bohr³.", "The remaining notes are on the crystal's structure and ground state.", "Its volume ends 7% smaller and its cell's b ends 8% shorter than in the measured structure from which it began. The calculation leaves out thermal and zero-point expansion.", "The magnetic order is undecided, since the lowest states are too close to rank with confidence. The spins lie 7.2 Å or more apart and hardly couple, so they would be paramagnetic at all but the lowest temperatures."]}, "run_times": {"this_property": ["Our DFT code, r²SCAN+rVV10 single point with Bader charges (69 atoms, 60 k-points, spin-polarised): 2.8 min on 16 vCPUs (Intel Xeon)."]}}